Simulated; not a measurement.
{"formula": "GdTi0.75Al0.25O3", "space_group": "Pnma", "property": "random alloy", "of": {"alloy": "GdTi1-xAlxO3", "x": 0.25}, "method": {"name": "r²SCAN+U (U = 1.4 eV on Ti) on a special quasirandom cell of 80 atoms, at 0 K and without the entropy of mixing; the gap is HSE06's without spin–orbit coupling, from that cell's highest filled level to its lowest empty one", "program": "The DFT code, and icet 4.0 for the arrangement", "known_error": "In our tests on seven magnetic oxides of Ti or V, HSE06's gap was 0.9 to 2.2 eV wider than the measured one."}, "notes": ["The gap is that of one small arrangement, whose outermost levels may lie on a few atoms, so it can differ in a larger cell.", "In our tests two codes' mixing energies differed by up to 1.3 meV per atom, which here would be 0.03 eV in the interaction parameter.", "r²SCAN+U can choose the wrong magnetic order for an end member, or give one to a crystal that really has none.", "The cell holds only 4 Al atoms, so it is a rough stand-in for a random alloy.", "The distances are means over each shared site's 6 nearest atoms."], "structure": {"cell": {"a": 5.657, "b": 7.605, "c": 5.359}, "sites": [["Gd", "4c", 0.0688, 0.25, 0.4807], [{"Ti": 0.75, "Al": 0.25}, "4a", 0, 0, 0], ["O", "4c", 0.4698, 0.25, 0.6057], ["O", "8d", 0.1952, 0.5519, 0.6971]], "relaxed_in": "r²SCAN+U", "starting_structure": "one between the relaxed GdTiO3 and GdAlO3, both begun in the structure of GdTiO3, which is a calculated one from the Materials Project"}, "values": {"band_gap_eV": 2.16, "mixing_energy_meV_per_atom": 12.8, "interaction_parameter_eV_per_shared_site": 0.342, "formation_energy_eV_per_atom": -3.566, "net_spin_moment_μB_per_atom": 1.25, "mean_sizes_of_spin_moments_in_atomic_spheres_μB": {"Gd": 6.84, "Ti": 0.66}, "density_g_per_cm3": 7.14, "volume_Å3_per_atom": 11.53, "volume_above_vegards_law_percent": 0.4, "mean_nearest_neighbour_distances_Å": {"Ti–O": 2.04, "Al–O": 1.94}}, "ground_state": {"method": "r²SCAN+U", "program": "dft", "energy_above_hull_meV_per_atom": 13}, "notes_on_the_results": {"notes": ["The cell's spins were started in the ferrimagnetic order that was found for GdTiO3, with its ions' orbitals filled as in the end members. Another cell, which was started in GdAlO3's order, gave a mixing energy of 16.5 meV per atom, at x = 0.25. No other start was tried, so a lower state may exist, and a real alloy's spins may be disordered. The mixing energy is taken from each end member's own lowest state, which for GdAlO3 is antiferromagnetic.", "Of its spins, 12 of the 12 on Ti ended against the net moment, and none had turned over.", "The structure is the supercell's average, in GdTiO3's symmetry, and the atoms lie up to 0.15 Å from its sites. A learned potential took the relaxation's first steps, and DFT finished it.", "The formation energy is relative to ferromagnetic hcp Gd, Ti's fitted energy, fcc Al and O₂'s fitted energy."]}, "run_times": {"this_property": ["r²SCAN+U single point, 27 runs (20 atoms, spin-polarised): from 12 s (24 k-points, light settings) to 42 s (180 k-points) on 4 vCPUs, summing to 11 min.", "r²SCAN+U single point, 18 runs (spin-polarised): from 9 s to 32 s (both of those: 20 atoms, 36 k-points, light settings) on 16 vCPUs, summing to 5.0 min.", "r²SCAN+U search for the lowest filling of the orbitals, 2 runs (20 atoms, 18 k-points, spin-polarised, light settings): 18 s to 3.8 min each on 4 vCPUs.", "r²SCAN+U relaxation, 2 runs (20 atoms, spin-polarised): 14 s (36 k-points, 6 steps) and 60 s (90 k-points, 8 steps) on 16 vCPUs.", "r²SCAN+U single point with band energies, 3 runs (20 atoms, 180 k-points, spin-polarised): from 13 s (bands at 10 k-points) to 26 s (bands at 73 k-points) on 16 vCPUs (AMD EPYC), summing to 56 s.", "The learned potential PET-OMat, first guess at the structure, which DFT may not use (20 atoms): 10 s on 4 vCPUs (AMD EPYC).", "r²SCAN single point, 10 runs (20 atoms, spin-polarised): from 13 s to 27 s (both of those: 54 k-points, light settings) on 4 vCPUs (AMD EPYC), summing to 3.1 min.", "r²SCAN single point, 11 runs (spin-polarised): from 8 s (40 atoms, 3×3×3 k-mesh, light settings) to 23 s (20 atoms, 200 k-points) on 16 vCPUs, summing to 2.5 min.", "r²SCAN relaxation, 2 runs (20 atoms, spin-polarised): 11 s (36 k-points, 6 steps) and 13 s (54 k-points, 5 steps) on 16 vCPUs (AMD EPYC).", "r²SCAN single point with band energies, 3 runs (20 atoms, 200 k-points, spin-polarised): from 25 s (bands at 81 k-points) to 27 s (bands at 22 k-points) on 16 vCPUs (AMD EPYC), summing to 78 s.", "The learned potential PET-OMat, relaxations of the shaken end members, with the choice of their supercell (80 atoms): 34 s on 4 vCPUs (AMD EPYC).", "icet and the learned potential PET-OMat, search for a special quasirandom structure, and its relaxation to start DFT from (80 atoms): 50 s on 4 vCPUs (AMD EPYC).", "r²SCAN+U relaxation, 2 runs (80 atoms, 3×3×3 k-mesh, spin-polarised): 8.3 min (6 steps) and 11 min (7 steps) on 16 vCPUs (AMD EPYC).", "r²SCAN+U single point, 2 runs (80 atoms, 48 k-points, spin-polarised): 5.8 to 6.2 min each on 16 vCPUs (AMD EPYC).", "r²SCAN+U single point with band energies, 2 runs (80 atoms, 48 k-points, spin-polarised): 6.7 min (bands at 14 k-points) and 7.8 min (bands at 37 k-points) on 16 vCPUs (AMD EPYC).", "HSE06 single point with band energies (80 atoms, 8 k-points, bands at 1 k-point, spin-polarised): 4.4 min on 32 vCPUs (AMD EPYC).", "Together these used 19 vCPU-hours.", "Its runs, timed or not, include those on its pure end members."]}}